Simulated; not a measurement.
{"formula": "CaZrGeO5", "space_group": "C2/c", "property": "electric field gradients and quadrupole couplings", "method": {"name": "r²SCAN", "program": "dft", "known_error": "In our tests on 74 crystals, 83 quadrupole couplings of various elements lay typically 10% from the measured ones, and within 25% four times in five, though small ones can be far off."}, "notes": ["The gradients are for atoms at rest. Vzz is the tensor's principal value of largest size. A coupling is the size of eQVzz/h, for the isotope's tabulated quadrupole moment Q (Stone, IAEA, INDC(NDS)-0833, 2021). A site's number counts its element's sites in the structure's order.", "The remaining notes are on the crystal's structure and ground state.", "The gap in r²SCAN is typically 20 to 30% too narrow, by our tests."], "caution": "Some of these results are doubtful; see the notes after them.", "structure": {"cell": {"a": 6.84, "b": 9.148, "c": 7.455, "beta": 113.18}, "sites": [["Ca", "4e", 0, 0.3305, 0.25], ["Zr", "4a", 0, 0, 0], ["Ge", "4e", 0, 0.6784, 0.25], ["O", "4e", 0, 0.0854, 0.25], ["O", "8f", 0.113, 0.2111, 0.6231], ["O", "8f", 0.1778, 0.4425, 0.9181]], "relaxed_in": "r²SCAN", "starting_structure": "a guess, made by putting other elements into a known structure and scaling its cell"}, "values": {"sites": {"Ca": {"Vzz_1e21_V_per_m2": 5.91, "asymmetry": 0.63, "isotope": "43Ca", "quadrupole_coupling_size_MHz": 5.83, "highest_NQR_line_MHz": 1.2}, "Zr": {"Vzz_1e21_V_per_m2": -13.5, "asymmetry": 0.42, "isotope": "91Zr", "quadrupole_coupling_size_MHz": 57.3, "highest_NQR_line_MHz": 16.6}, "Ge": {"Vzz_1e21_V_per_m2": 2.67, "asymmetry": 0.82, "isotope": "73Ge", "quadrupole_coupling_size_MHz": 12.7, "highest_NQR_line_MHz": 1.99}, "O1": {"Vzz_1e21_V_per_m2": -1.3, "asymmetry": 0.73, "Vzz_axis": "at 28° to its shortest bond (to Zr)", "isotope": "17O", "quadrupole_coupling_size_MHz": 0.807, "highest_NQR_line_MHz": 0.223}, "O2": {"Vzz_1e21_V_per_m2": 8.35, "asymmetry": 0.17, "Vzz_axis": "towards a neighbouring Ge", "isotope": "17O", "quadrupole_coupling_size_MHz": 5.17, "highest_NQR_line_MHz": 1.54}, "O3": {"Vzz_1e21_V_per_m2": 7.95, "asymmetry": 0.18, "Vzz_axis": "towards a neighbouring Ge", "isotope": "17O", "quadrupole_coupling_size_MHz": 4.92, "highest_NQR_line_MHz": 1.47}}}, "ground_state": {"method": "r²SCAN", "program": "dft", "energy_above_hull_meV_per_atom": 13, "magnetic_order": "none"}, "notes_on_the_results": {"notes": ["By Löwdin's projections, O1's p orbital along the axis of Vzz holds 1.66 electrons, and the two across it 1.67 each on average; O2's p orbital along the axis of Vzz holds 1.55 electrons, and the two across it 1.76 each on average; O3's p orbital along the axis of Vzz holds 1.56 electrons, and the two across it 1.76 each on average. These counts move charge from anions to cations, so they compare only between sites with like neighbours, and to about 0.03 electron. In our tests such counts followed large changes of a gradient, but not always those of about 10%.", "Where the asymmetry is near 1, Vzz's sign and axis say little."]}, "run_times": {"this_property": ["r²SCAN single point with electric field gradients (16 atoms, 192 k-points): 7 s on 16 vCPUs (AMD EPYC).", "r²SCAN single point (16 atoms, 192 k-points): 9 s on 16 vCPUs (AMD EPYC).", "Together these used 4.3 vCPU-minutes."]}}